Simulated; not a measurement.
{"title": "Electromigration: the electrons' wind on dissolved Ti as it jumps into a vacancy of Al", "method": "Plane-wave PAW DFT, at 570 eV with a Fermi–Dirac smearing of 0.1 eV and no spin–orbit coupling, in a cell of 64 sites at the cold lattice. r²SCAN relaxed this named jump's ends, from shaken starts, and its path, by a nudged elastic band of five images, and searched its start and top for lower electronic states. Other routes through the crystal weren't searched here. On a spline through that band, and with no further relaxation, 11 images (half of them by symmetry) gave self-consistent Hamiltonians on 5×5×5 k-points, which the program projected on s, p and d orbitals on 2×2×2. The highest energy is that of a parabola through the top three. The wind is from our own script, and not from that program. It sets each Hamiltonian into the infinite crystal, solves for the scattered waves at the Fermi level (broadened by 0.06 eV) to all orders, fills them as a current would with one relaxation time for all, and sums their work on the atom and its yielding neighbours. Between images it interpolates the Hamiltonians by a cubic, and takes more points of that wherever the force peaks. PBEsol, RPBE and LAK take the same path, scaled to each one's own volume of the crystal, and start from the same spin state. This is a jump in the bulk, whereas atoms in a thin line mostly move along its boundaries and faces. LAK's energies aren't given.", "our tests": "From cells of 64 sites to ones of 108 or 125, r²SCAN's K changed by 1 to 11% for the own atoms of Al, Cu and Mo, by 9 µΩ·cm (over half of a value near zero) for Rh's, and by 40% for Ni in NiAl. From about 100 sites to twice as many, it changed by 7% for that jump and by 4% for one of Al in CuAl2. Twice as many images changed it by 2% or less for Mn in Cu and Nb in Al3Nb, by 3 and 12 µΩ·cm (17% and nearly all, of values near zero) for Ir in IrAl and Rh in RhSi, and by 6 to 48% for Co in Cu, Rh, Ir, W and Co2Si, whose electronic state seems to switch on the way. A band of 11 images changed it by at most 5% in five crooked jumps, and twice the broadening raised Mo's by 11%. On unrelaxed jumps in PBEsol, a rough second route through the program's own linear response gave the force at the top within about 15% in Cu and Al and 35% in Mo. The single relaxation time is untested, and matters most where electrons and holes nearly cancel.", "lab check": "This method missed its lab check. Against 14 firmly measured effective charges times resistivities, nearly all in noble or simple metals, the main method had the wrong sign in 1 (sodium, whose cold cell distorted), and erred by a factor of 1.7 on average, with a wrong sign counted as tenfold. Against 14 less certain ones it had the wrong sign in 4, and the factor was 3.3. In transition metals its sign was wrong in 3 of 4. Most measurements include the direct force, and laboratories differ severalfold. We found none for Ru, Mo, Rh, Ir, W or a compound.", "host": {"formula": "Al", "structure": "fcc", "space group": "Fm-3m (225)", "a, b and c in r²SCAN, Å": [3.995, 3.995, 3.995]}, "jump": {"sites": "from the Al site to another", "length, Å": 2.83, "in units of a, b and c": [0.0, 0.5, 0.5]}, "result": {"about": "K is the current's work over the whole jump, divided by the jump's length, the charge e and the current density. It's negative where the atom is pushed along the electrons' flow, towards the anode, and K over the metal's resistivity is the wind's part of this jump's effective charge Z*. The field's direct force isn't in it. An element's measured Z* combines all the jumps that carry it through the crystal, and a solute's also has the flow of vacancies around it.", "the wind's coefficient K, in µΩ·cm, for a current along the jump": {"r²SCAN": -710, "PBEsol": -730, "RPBE": -704, "LAK": -709}, "K with the Fermi level 0.05 eV lower and higher, in r²SCAN": [-683, -737], "direction": "As calculated, with the current along the jump, the wind pushes it along the electrons' flow in each method, and their range is 4% of their mean.", "the size of its mean force at 10 MA/cm², in r²SCAN, eV/µm": 0.71, "the highest energy over the start, with no current, eV": {"r²SCAN": 1.33, "PBEsol": 1.23, "RPBE": 1.16}, "rates": {"about": "The common logarithm of (kT/h) exp(−E/kT), per second, for this jump once the vacancy is there, with the highest energy as E. The prefactor is assumed, so it may be a power of ten or two off. In our tests, larger cells changed such barriers by up to 7%, or by up to about 2.5 powers of ten at 105 °C.", "105 °C": {"r²SCAN": -4.8, "PBEsol": -3.5, "RPBE": -2.6}, "400 °C": {"r²SCAN": 3.2, "PBEsol": 3.9, "RPBE": 4.5}}}, "along the path, in r²SCAN": {"the atom's progress along the jump at each image, Å": [-0.02, 0.16, 0.4, 0.74, 1.08, 1.41, 1.75, 2.09, 2.42, 2.67, 2.85], "energy at each image, eV": [0.0, 0.07, 0.32, 0.78, 1.18, 1.33, 1.18, 0.78, 0.32, 0.07, 0.0], "K in each stretch between images, µΩ·cm": [-843, -785, -706, -644, -608, -608, -645, -706, -785, -843], "its nearest atoms in r²SCAN, Å": {"at the start": ["11 Al at 2.80"], "at the top": ["4 Al at 2.63", "2 Al at 3.00", "2 Al at 3.01"]}, "the whole defect's resistivity, µΩ·cm per at.%": {"by our script, with Ziman's formula, along the jump": {"at the start": 7.0, "at the middle image": 4.21}, "at the start, as a mean over directions": {"by that formula": 7.16, "by the program's own solver, in r²SCAN": 7.11}}}, "series": ["The electrons' wind on dissolved Ti in conductors for wiring", "The electrons' wind on atoms that jump 2.83 Å into a vacancy of Al"], "structures, in r²SCAN": {"crystal": {"primitive vectors, Å": [[0.0, 1.9977, 1.9977], [1.9977, 0.0, 1.9977], [1.9977, 1.9977, 0.0]], "atoms, Å": ["Al 0 0 0"], "supercell, in primitive vectors": [[4, 0, 0], [0, 4, 0], [0, 0, 4]]}, "the jump's two sites, Å": [[0.0, 0.0, 0.0], [0.0, 1.9977, 1.9977]], "the atom and its nearest at the start, from its first site": ["Ti 0.001 -0.014 -0.017", "Al 0.003 1.982 -1.979", "Al 1.987 -0.001 -1.987", "Al 1.987 -1.985 -0.002", "Al -1.961 1.981 0.042", "Al 1.96 1.987 0.04", "Al -0.003 -1.976 1.981", "Al -1.989 -1.984 0", "Al 1.959 0.041 1.986", "Al -1.99 -0.002 -1.989", "Al -1.961 0.039 1.985", "Al 0.001 -1.999 -1.999", "Al 0.003 3.958 0.041", "Al -0.004 0.04 3.958", "Al 0.001 0.002 -4.009", "Al -0.002 -4.007 0.001", "Al -4.016 0.002 0.003", "Al 4.018 -0.002 0.001"], "the atom and its nearest at the top, from its first site": ["Ti 0 0.999 0.999", "Al 2.2 2.018 -0.019", "Al 2.202 -0.019 2.015", "Al -2.201 -0.02 2.017", "Al -2.202 2.017 -0.018", "Al -0.001 1.936 -1.853", "Al 0.001 0.061 3.851", "Al -0.001 -1.855 1.94", "Al 0.001 3.853 0.058", "Al -1.956 1.996 3.914", "Al 1.956 0.001 -1.916", "Al -1.959 3.916 1.997", "Al 1.959 -1.918 0.001", "Al -1.962 -1.919 0.001", "Al 1.962 3.917 1.997", "Al -1.968 -0.001 -1.922", "Al 1.968 1.999 3.92", "Al 0 3.986 3.985", "Al 0 -1.989 -1.987"]}, "run_times": ["r²SCAN relaxation of the perfect crystal (1 atoms): 3 s on 8 vCPUs (AMD EPYC).", "r²SCAN relaxations and nudged elastic band in the DFT code (63 atoms): 586 s on 16 vCPUs (AMD EPYC).", "r²SCAN single points along a jump, with their models in local orbitals, in the DFT code (63 atoms): 526 s on 16 vCPUs (AMD EPYC).", "PBEsol stresses of the perfect crystal, for its volume, in the DFT code (1 atoms): 5 s on 8 vCPUs (AMD EPYC).", "PBEsol single points along a jump, with their models in local orbitals, in the DFT code (63 atoms): 307 s on 16 vCPUs (AMD EPYC).", "RPBE stresses of the perfect crystal, for its volume, in the DFT code (1 atoms): 6 s on 8 vCPUs (AMD EPYC).", "RPBE single points along a jump, with their models in local orbitals, in the DFT code (63 atoms): 504 s on 16 vCPUs (Intel Xeon).", "LAK stresses of the perfect crystal, for its volume, in the DFT code (1 atoms): 6 s on 8 vCPUs (AMD EPYC).", "LAK single points along a jump, with their models in local orbitals, in the DFT code (63 atoms): 518 s on 16 vCPUs (AMD EPYC).", "r²SCAN residual resistivity in the DFT code (63 atoms): 57 s on 16 vCPUs (AMD EPYC)."]}